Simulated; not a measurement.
{"material": "amorphous Si₆₆La₃₄ oxide", "nominal_atomic_percent": {"La": 12.01, "O": 64.66, "Si": 23.32}, "how_its_cells_were_made": "The learned potential PET-MAD-S 1.6 cooled 6 melts of about 100 atoms (starting temperature 3600 to 4100 K) at 79 to 89 K/ps, with its pressure corrected to DFT's, to 45% of their starting temperature, and then to 300 K in a few ps. VASP, in r²SCAN+rVV10 without spin, then relaxed each glass's atoms and volume at 0 K. Springs kept the hot anions from pairing. So fast a quench leaves more disorder than a real glass has, and the composition may really crystallise or unmix.", "cell": "Number 3 of 6. One cell's values scatter about the glass's.", "atoms_in_the_cell": {"La": 12, "O": 66, "Si": 24}, "structure": {"method": "A learned potential's quench, last relaxed in r²SCAN+rVV10 by our DFT code.", "cubic_cell_side_angstrom": 11.266, "positions_angstrom": {"La": [[3.81, 9.48, 8.96], [1.9, 6.87, 2.92], [8.16, 9.31, 8.55], [6.76, 6.42, 4.97], [8.46, 2.61, 9.21], [2.64, 6.87, 6.6], [9.75, 5.77, 7.22], [6.34, 7.83, 0.37], [1.35, 6.23, 10.24], [6.21, 0.5, 5.88], [8.81, 2.2, 2.49], [5.43, 1.32, 0.8]], "O": [[3.74, 4.46, 10.3], [0.84, 10.5, 4.05], [7.84, 0.8, 0.89], [3.4, 6.63, 8.93], [3.33, 8.02, 4.42], [5.99, 4.99, 3.48], [8.7, 4.92, 9.36], [9.86, 11.18, 5.11], [7.75, 5.88, 1.72], [3.96, 4.37, 7.69], [2.24, 0.83, 2.42], [9.83, 2.63, 0.04], [7.77, 4.44, 6.15], [2.82, 5.42, 4.71], [7.52, 9.75, 11.05], [3.38, 10.74, 4.4], [4.46, 1.74, 7.63], [3.68, 8.74, 11.25], [8.18, 7.3, 10.41], [10.1, 10.69, 0.31], [10.54, 6.69, 9.4], [1.94, 2.67, 7.92], [0.59, 1.32, 5.74], [4.25, 0.33, 10.0], [5.87, 8.27, 8.98], [9.13, 6.38, 5.01], [0.82, 3.84, 5.23], [2.66, 5.46, 1.15], [0.38, 1.13, 10.17], [6.62, 8.28, 2.68], [5.47, 10.75, 2.28], [7.8, 1.91, 6.96], [10.14, 8.34, 7.34], [10.5, 3.32, 7.76], [1.29, 7.81, 0.73], [7.85, 9.95, 6.23], [5.33, 5.39, 0.95], [7.21, 2.21, 4.51], [5.56, 9.51, 4.7], [0.43, 7.21, 4.78], [0.08, 2.1, 3.34], [3.31, 2.93, 5.65], [1.49, 10.25, 11.03], [9.63, 4.28, 2.64], [5.97, 11.05, 8.13], [1.5, 8.31, 8.32], [8.64, 0.26, 9.61], [4.06, 3.06, 1.21], [9.51, 8.8, 4.25], [3.73, 9.33, 6.63], [10.21, 6.86, 2.65], [5.15, 6.8, 6.74], [5.85, 5.66, 9.05], [6.16, 2.06, 9.74], [7.67, 10.59, 3.75], [10.91, 10.02, 9.15], [0.66, 3.73, 9.94], [9.61, 2.81, 5.11], [7.63, 7.06, 7.45], [10.0, 5.69, 0.38], [0.63, 10.16, 6.68], [2.41, 9.51, 2.21], [2.36, 3.33, 3.22], [6.92, 3.29, 1.56], [1.09, 5.22, 7.83], [1.07, 2.68, 0.97]], "Si": [[2.23, 10.73, 3.27], [0.16, 9.11, 7.87], [4.28, 5.27, 9.02], [10.17, 7.31, 4.24], [6.13, 6.94, 8.04], [2.24, 9.09, 0.62], [8.51, 11.02, 11.15], [8.06, 2.93, 5.71], [0.11, 2.54, 10.95], [2.39, 3.9, 4.72], [0.05, 10.84, 10.49], [0.7, 3.69, 8.26], [5.26, 1.01, 8.93], [8.74, 10.03, 4.89], [3.39, 2.91, 7.27], [11.17, 2.55, 4.94], [3.96, 9.34, 5.05], [3.9, 4.54, 0.68], [6.31, 9.77, 3.2], [1.46, 2.25, 2.45], [0.18, 11.05, 5.43], [9.27, 6.15, 10.24], [9.39, 5.64, 1.89], [6.49, 4.78, 1.98]]}}, "density": {"method": "The volume that VASP's r²SCAN+rVV10 gave after the learned potential's quench.", "known_error": "It was 4% from the measured density (root mean square) in 45 oxide glasses and dense films.", "g_per_cm3": 3.94}, "thermal_conductivity": {"method": "Calculated by the harmonic theory of Allen and Feldman, in r²SCAN+rVV10 without spin, by our plane-wave PAW DFT code. That relaxed the cell's atoms again at its volume, to 0.003 eV/Å, and found its force constants by perturbation theory, at 500 eV and Γ. They were interpolated to 4×4×4 wavevectors, with the long-ranged forces of the Born charges. A mode's diffusivity sums its couplings to the others by the heat flux, and we gave that sum's delta function a Gaussian's standard deviation of 1.3 meV, which is four spacings of the lower half of the modes. The modes have Bose–Einstein statistics, and the structure is frozen at every temperature. Anharmonicity, the long free paths of sound waves, any electrons' heat and a film's interfaces are left out.", "known_error": "It usually reads low, and it failed its check on films. For about 55 bulk oxide glasses at room temperature, it gave a median 0.8 of the measured value, and 0.65 to 1.1 for eight in ten. About a quarter of those were measured as diffusivities, which we multiplied by our own heat capacities. For 19 oxide and nitride films the median was 0.8 too, but that range was 0.5 to 1.6, and it predicted the changes between one laboratory's films no better than assuming none. In–Zn and In–Ga–Zn oxides read 0.45 to 0.75, and no oxide of Hf or Zr could be checked. Other temperatures are nearly unchecked, and the cold values can be much lower still, as Si₃N₄'s was at 100 K.", "at_300_k_w_per_m_k": 0.656, "along_x_y_and_z_at_300_k_w_per_m_k": [0.593, 0.589, 0.786], "by_temperature_w_per_m_k": {"100 K": 0.352, "150 K": 0.47, "200 K": 0.553, "250 K": 0.612, "300 K": 0.656, "400 K": 0.717, "500 K": 0.754, "600 K": 0.779}}, "dielectric_response": {"method": "Perturbation theory in r²SCAN+rVV10 by our DFT code, on a shifted 2×2×2 mesh, with the ions' part from the harmonic modes at Γ. One soft mode can dominate that part in a cell.", "known_error": "These weren't themselves checked against measurements. In 356 oxide cells both constants were a median 2% above those of a method in VASP, whose static constant erred by about 25% against measured oxides. That one was 1.6 to 1.8 times too high for five of nine films with much La or Zr, and only 0.4 to 0.6 of the four highest measured constants, those of Nb₂O₅, SrTa₂O₆, LaLuO₃ and a bismuth borate.", "electronic_dielectric_constant": 2.93, "static_dielectric_constant": 9.8, "mean_born_charges_e": {"La": 3.98, "O": -1.9, "Si": 3.24}}, "run_times": ["r²SCAN+rVV10 relaxation, perturbation theory with a field and Allen–Feldman sums in our DFT code (102 atoms): 553 s on 16 vCPUs (AMD EPYC)."]}